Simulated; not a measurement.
{"formula": "Sc3TiZn4", "space_group": "P4/mmm", "property": "magnetic ordering temperature, exchange couplings and magnons", "method": {"name": "r²SCAN linear response, with a classical Monte Carlo", "program": "The DFT code and UppASD 6.0.2"}, "notes": ["The spins are turned slightly, with all the electrons free to relax, and the energy is mapped on E = −Σ J e·e over pairs of unit vectors, so a positive J favours parallel spins.", "The Curie–Weiss temperature is much rougher than an ordering temperature, and can have the wrong sign where couplings compete.", "A coupling's neighbours are the number of such pairs that an atom of its first site has, on average.", "An element's sites are numbered as they come in the structure.", "The remaining notes are on the crystal's structure and ground state.", "r²SCAN can give a metal moments that are too large, or that the real one lacks, and can choose the wrong order."], "caution": "Some of these results are doubtful; see the notes after them.", "structure": {"cell": {"a": 3.309, "c": 12.93}, "sites": [["Sc", "1a", 0, 0, 0], ["Sc", "2g", 0, 0, 0.2595], ["Ti", "1b", 0, 0, 0.5], ["Zn", "2h", 0.5, 0.5, 0.1292], ["Zn", "2h", 0.5, 0.5, 0.388]], "relaxed_in": "r²SCAN", "starting_structure": "a calculated one from the Alexandria database"}, "values": {"neel_temperature_K": 83, "mean_field_temperature_K": 134, "curie_weiss_temperature_K": -89, "model_keeps_the_order": true, "magnon_bandwidth_meV": 131, "fastest_magnon_speed_km_per_s": 40, "mean_spins_with_what_they_induce_μB": {"Ti": 1.22}, "chief_couplings": [{"pair": "Ti–Ti", "distance_Å": 3.31, "neighbours": 2, "spins": "parallel", "J_meV": 7.78}, {"pair": "Ti–Ti", "distance_Å": 3.31, "neighbours": 2, "spins": "opposed", "J_meV": -6.39}, {"pair": "Ti–Ti", "distance_Å": 4.68, "neighbours": 4, "spins": "opposed", "J_meV": -7.66}, {"pair": "Ti–Ti", "distance_Å": 6.62, "neighbours": 2, "spins": "parallel", "J_meV": 0.98}, {"pair": "Ti–Ti", "distance_Å": 6.62, "neighbours": 2, "spins": "parallel", "J_meV": 0.0}, {"pair": "Ti–Ti", "distance_Å": 7.4, "neighbours": 4, "spins": "opposed", "J_meV": 0.82}, {"pair": "Ti–Ti", "distance_Å": 7.4, "neighbours": 4, "spins": "parallel", "J_meV": 0.44}, {"pair": "Ti–Ti", "distance_Å": 9.93, "neighbours": 2, "spins": "parallel", "J_meV": 0.92}, {"pair": "Ti–Ti", "distance_Å": 9.93, "neighbours": 2, "spins": "opposed", "J_meV": 0.24}, {"pair": "Ti–Ti", "distance_Å": 12.93, "neighbours": 2, "spins": "parallel", "J_meV": 0.46}]}, "ground_state": {"method": "r²SCAN", "program": "dft", "energy_above_hull_meV_per_atom": 16, "magnetic_order": "antiferromagnetic"}, "notes_on_the_results": {"notes": ["In this calculation it is a metal. The moment on Sc2 (0.13 μB) counts as induced, and not as a spin. Induced moments are by Hirshfeld's partitioning.", "All of one atom's couplings add up to: Ti +62.8 meV. In such a sum each counts as positive where it favours this order. The model fades them out between 12 and 24 Å, and each sum is of the faded ones, though the chief couplings are given whole. Pairs that the crystal's symmetry relates have different couplings in this order, which no Heisenberg model on a rigid lattice would give. The couplings are therefore averaged for all but the magnons, and then add up to: Ti +34.5 meV. In the model, parallel spins lie 29 meV per spin above this order, with the structure held.", "In the model this order is stable against every small turn, so no spiral, canting or other order lies lower.", "The magnons are from linear spin-wave theory without anisotropy. The long waves' speed in the slowest direction couldn't be settled. The higher magnons would be broadened by the electrons' spin flips.", "The response is on a k-mesh of 320 points, with a smearing of 0.1 eV.", "A metal's distant couplings converge slowly. In our test on 142 metals of up to 16 atoms, by the force theorem, a k-mesh 1.5 times as fine, with the couplings faded out by 36 Å, changed the mean-field temperature by a median 1%. It changed those stiffnesses and magnon speeds that we would give as values by a median 3%, and one in ten by over 14%, and it reversed the order's stability against small turns in 9 of the metals."]}, "run_times": {"this_property": ["r²SCAN single point (16 atoms, 56 k-points, spin-polarised, light settings): 18 s on 4 vCPUs (AMD EPYC).", "r²SCAN single point with exchange couplings (16 atoms, 320 k-points, spin-polarised): 7.9 min on 16 vCPUs (Intel Xeon).", "UppASD, classical Heisenberg Monte Carlo temperature scan with the model's ground state and spin waves (2 spins and 410 couplings per cell, supercells of some thousands of spins): 3.8 min on 2 vCPUs (AMD EPYC).", "Together these used 2.3 vCPU-hours."]}}